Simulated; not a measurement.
{"formula": "CaBi(BF4)F6", "space_group": "P2_1/c", "property": "refractive index and optical absorption", "method": {"name": "r²SCAN by independent particles, moved to HSE06's gap, without excitons, local fields, phonons or spin–orbit coupling", "program": "dft", "known_error": "In our tests on 54 crystals with direct gaps over 1.2 eV, it missed the refractive index measured below the gap by 3% on average, while Abbe numbers were about a quarter too high, and absorption near the edge was often only half the measured."}, "notes": ["If p, d or f levels of Bi form a band edge, spin–orbit coupling mixes them, which can brighten a weak or forbidden transition, though not one that parity forbids, and can shrink the spread between polarisations.", "The onsets rest on HSE06's gap, which is too narrow in such halides, and leave out excitons, which lower a real edge and so take back part of that error. In our tests on five, that gap lay from 1.5 eV under the measured edge of absorption to 0.3 above it.", "The remaining notes are on the crystal's structure and ground state.", "The gap of a halide in r²SCAN is typically 25 to 35% too narrow, by our tests."], "values": {"refractive_index_at_long_wavelengths": 1.47, "electronic_permittivity": 2.17, "refractive_index_at_589_nm": 1.49, "refractive_index_at_589_nm_by_polarisation": {"along a": 1.47, "perpendicular to the ab plane": 1.49, "along b": 1.5}, "birefringence_at_long_wavelengths": 0.02, "birefringence_at_589_nm": 0.023, "abbe_number": 49, "onset_of_direct_absorption_at_1_per_μm_eV": 5.43, "onset_above_band_gap_eV": 0.32, "onset_of_direct_absorption_at_10_per_μm_eV": 5.73, "direct_absorption_at_589_nm_per_μm": 0, "efficiency_of_an_ideal_solar_cell_0.5_μm_thick_by_direct_absorption_percent": 0.0}, "structure": {"cell": {"a": 8.467, "b": 9.575, "c": 8.942, "beta": 92.82}, "sites": [["Ca", "4e", 0.1785, 0.0243, 0.2815], ["Bi", "4e", 0.3318, 0.0616, 0.7364], ["B", "4e", 0.0582, 0.7327, 0.5024], ["F", "4e", 0.0171, 0.1514, 0.1097], ["F", "4e", 0.0565, 0.1954, 0.4195], ["F", "4e", 0.0931, 0.0558, 0.7067], ["F", "4e", 0.1447, 0.6452, 0.6006], ["F", "4e", 0.1597, 0.6705, 0.9399], ["F", "4e", 0.3235, 0.2278, 0.2312], ["F", "4e", 0.3201, 0.0732, 0.9568], ["F", "4e", 0.3393, 0.068, 0.5113], ["F", "4e", 0.3381, 0.6438, 0.2382], ["F", "4e", 0.4295, 0.5686, 0.7497]], "relaxed_in": "r²SCAN", "starting_structure": "a guess, made by putting other elements into another crystal's structure, and relaxing or resizing it with learned potentials"}, "ground_state": {"method": "r²SCAN", "program": "dft", "energy_above_hull_meV_per_atom": 0, "magnetic_order": "none"}, "notes_on_the_results": {"notes": ["Every transition is moved up by 1.47 eV, which makes the least direct gap 5.11 eV, as in HSE06. That is also its band gap.", "The transition across r²SCAN's least direct gap, at Γ, is forbidden or nearly so: its Kane energy 2|p|²/m is under 0.01 eV. No transition at that point up to 3.0 eV higher has a mean Kane energy of 1 eV.", "Direct absorption that is under 1 per μm, but can still matter in a thick piece, begins at the least direct gap of 5.11 eV.", "Some polarisation reaches 1 per μm at 5.37 eV, and at 5.58 eV all of them do, a spread of 0.21 eV. The first polarisation lies at 16° from a and the last at 19° from c, 84° apart.", "Up to 12 eV, the mean ε₂, smoothed by 0.1 eV, has peaks of 1.6 at 6.1 eV and 5.0 at 8.7 eV."]}, "run_times": {"this_property": ["HSE06 single point with band energies (52 atoms, 8 k-points, bands at 4 k-points): 38 s on 32 vCPUs (AMD EPYC).", "r²SCAN single point with independent-particle optics (52 atoms, 36 k-points, 371 bands, k·p interpolation between the k-points): 94 s on 16 vCPUs (AMD EPYC).", "r²SCAN single point with independent-particle optics (52 atoms, 36 k-points, 1 k-point for the optics, 109 empty bands): 36 s on 16 vCPUs (AMD EPYC).", "Together these used 55 vCPU-minutes."]}}